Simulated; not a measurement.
{"formula": "Ba2CaYSe4", "space_group": "P2/m", "property": "Bader charges", "method": {"name": "r²SCAN+rVV10, with Bader's analysis of the density", "program": "our DFT code", "known_error": "In our tests on over 100 crystals, our DFT code's and VASP's mean charges of an element differed by 0.01 e in the median, and by about 0.3 e at most, in perchlorates, where our DFT code's match a calculation with all the electrons."}, "notes": ["A Bader charge is not an oxidation state: in a salt it's usually smaller, and in an alloy it also counts how the atoms share the space.", "Our own script averages the atoms' charges, and gives any maximum of the density on a bond between two like atoms of a non-metal or metalloid to those atoms.", "Electrons between the atoms, as in an electride, count as an atom's unless the density has a maximum there."], "values": {"mean_charges_e": {"Ba": 1.31, "Ca": 1.48, "Y": 1.88, "Se": -1.49}, "mean_basin_volumes_Å3": {"Ba": 27.8, "Ca": 14.1, "Y": 16.4, "Se": 37.4}}, "structure": {"cell": {"a": 7.485, "b": 4.316, "c": 7.713, "beta": 108.83}, "sites": [["Ba", "1a", 0, 0, 0], ["Ba", "1e", 0.5, 0.5, 0], ["Ca", "1f", 0, 0.5, 0.5], ["Y", "1g", 0.5, 0, 0.5], ["Se", "2m", 0.2446, 0, 0.7167], ["Se", "2n", 0.2661, 0.5, 0.2846]], "relaxed_in": "r²SCAN+rVV10", "starting_structure": "a calculated one from the Alexandria database"}, "ground_state": {"method": "r²SCAN+rVV10", "program": "our DFT code", "energy_above_hull_meV_per_atom": 24, "magnetic_order": "none"}, "run_times": {"this_property": ["Our DFT code, r²SCAN+rVV10 single point with Bader charges (8 atoms, 384 k-points): 17 s on 16 vCPUs (AMD EPYC)."]}}